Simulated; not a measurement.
{"formula": "Cu2SnSeS2", "space_group": "Cmc2_1", "property": "lattice thermal conductivity", "of": {"temperature_K": 300}, "method": {"name": "the phonons' Boltzmann equation with three-phonon, four-phonon and isotope scattering but none by electrons, and wave-like tunnelling between branches, on forces from r²SCAN", "program": "The DFT code, phono3py 4.13 and FourPhonon 1.3, with our own scripts for the force constants", "known_error": "In our test of r²SCAN near 300 K on 44 crystals that are bonded in three dimensions, it lay typically 13% above single crystals' measured values and 50% above polycrystals', and one in ten was off by a factor of 2. None of those was a metal or a magnet, or held hydrogen."}, "notes": ["Se and S are ordered here on sites with like surroundings, over which a real sample may mix them at random. The conductivity is the ordered model's. Scattering by disorder is left out, so the disordered alloy's may be several times lower, above all where it mixes unlike masses.", "The conductivity is a mean over directions, for the perfect lattice as it is at 0 K, whether or not that survives to this temperature.", "The force constants were fitted to the forces in 118 randomly displaced supercells, without the long-range forces of Born charges, which need a gap.", "In r²SCAN the crystal has no gap, or one of under 0.1 eV. Heat that electrons carry, which is most of a good metal's, is left out, and so is their scattering of phonons. In our test, InAs, InSb and black phosphorus, whose calculated gaps are under 0.1 eV, came within 13% of their measured conductivities. Cu, TiC and θ-TaN came within 15% of the lattice's part in published calculations that have that scattering, but W was 4 times as high. Al was about 2 to 3.5 times as high as published even without it. TiN, HfN, TaC and NbC, which were checked for their high values, were 4 to 9 times as high as published lattice parts.", "The strongest bonds set the cubic forces' share, which says little of a loosely held atom.", "The carriers' medians are weighted by the heat that each mode carries, and that of the free path needn't be the product of the other two. These medians follow whichever modes still carry the heat, so more scattering can raise them.", "Branches are counted from the lowest at each wavevector.", "The phonons' mesh has 810 wavevectors, and a listed mode's share of the heat is that of all its equivalent wavevectors together. The modes nearest Γ also stand for the longer waves that the mesh misses, so their shares, and those of the lowest frequencies, depend on the mesh. The four-phonon rates are sampled at random, so the lifetime and share of a mode that is scattered mostly that way can be far off.", "Tunnelling between branches is in the conductivity, and is left out of the shares of the heat and of the medians.", "The heat capacity and the diffusivity too are the vibrations' alone.", "The supercells' electrons are smeared by 0.2 eV, which weakens any anomaly that comes from the Fermi surface.", "Wavevectors q are in the reciprocal axes of the conventional cell.", "The values leave out spin–orbit coupling.", "The remaining notes are on the crystal's structure and ground state.", "r²SCAN puts Cu's and Ag's filled d levels too high, so such a compound's gap is typically 0.6 to 1.1 eV too narrow, and can close."], "values": {"conductivity_W_per_m_K": 4.9, "conductivity_by_axis_W_per_m_K": {"a": 4.4, "b": 5.0, "c": 5.4}, "isotopically_pure_conductivity_W_per_m_K": 5.0, "conductivity_in_100_nm_grains_W_per_m_K": 2.2, "conductivity_by_axis_within_one_100_nm_grain_W_per_m_K": {"a": 2.2, "b": 2.1, "c": 2.4}, "frequency_below_which_heat_is_carried_in_100_nm_grains_cm-1": {"50%": 44, "90%": 76}, "percent_of_heat_by_the_lowest_three_branches_in_100_nm_grains": 74, "lattice_thermal_diffusivity_mm2_per_s": 2.7, "isochoric_heat_capacity_MJ_per_m3_K": 1.84, "heat_carriers": {"median_free_path_nm": 140, "median_speed_km_per_s": 2.1, "median_lifetime_ps": 60, "percent_of_heat_capacity_that_carries_half_the_heat": 0.36}, "frequency_below_which_heat_is_carried_cm-1": {"50%": 31, "90%": 58}, "percent_of_heat_by_frequency_cm-1": {"0 to 30": 47, "30 to 40": 19, "40 to 50": 15, "50 to 60": 10, "60 to 70": 3, "70 to 80": 2, "over 80": 4}, "percent_of_heat_by_branch": {"1": 28, "2": 33, "3": 26, "4": 4, "5": 2, "6": 1, "7 to 36": 6}, "modes_that_carry_the_most_heat": [{"branch": 3, "at": "q = (0, 0, 1/9)", "equivalent_wavevectors": 2, "frequency_cm-1": 29, "speed_km_per_s": 4.9, "lifetime_ps": 140, "percent_of_heat": 5.1}, {"branch": 3, "at": "q = (0, 1/9, 0)", "equivalent_wavevectors": 2, "frequency_cm-1": 25, "speed_km_per_s": 4.5, "lifetime_ps": 150, "percent_of_heat": 4.6}, {"branch": 3, "at": "q = (0, 1/9, 1/9)", "equivalent_wavevectors": 4, "frequency_cm-1": 35, "speed_km_per_s": 4.3, "lifetime_ps": 84, "percent_of_heat": 4.2}, {"branch": 2, "at": "q = (1/5, 1/9, 1/9)", "equivalent_wavevectors": 8, "frequency_cm-1": 25, "speed_km_per_s": 2.4, "lifetime_ps": 87, "percent_of_heat": 2.5}, {"branch": 3, "at": "q = (1/5, 0, 0)", "equivalent_wavevectors": 2, "frequency_cm-1": 26, "speed_km_per_s": 4.4, "lifetime_ps": 77, "percent_of_heat": 2.4}, {"branch": 2, "at": "q = (0, 1/9, 1/9)", "equivalent_wavevectors": 4, "frequency_cm-1": 20, "speed_km_per_s": 2.5, "lifetime_ps": 140, "percent_of_heat": 2.4}, {"branch": 3, "at": "q = (1/5, 1/9, 1/9)", "equivalent_wavevectors": 8, "frequency_cm-1": 42, "speed_km_per_s": 4.1, "lifetime_ps": 30, "percent_of_heat": 2.4}, {"branch": 1, "at": "q = (1/5, 1/9, 1/9)", "equivalent_wavevectors": 8, "frequency_cm-1": 21, "speed_km_per_s": 2.1, "lifetime_ps": 110, "percent_of_heat": 2.4}], "heat_capacity_weighted_anharmonic_linewidth_percent_of_frequency": 2.9, "that_linewidth_without_four_phonon_scattering_percent": 1.7, "cubic_forces_at_classical_thermal_displacements_percent_of_harmonic": 24, "four_phonon_percent_of_heat_carrying_phonons_scattering": 18, "tunnelling_percent_of_conductivity": 3}, "structure": {"cell": {"a": 11.633, "b": 6.73, "c": 6.45}, "sites": [["Cu", "8b", 0.1802, 0.1549, 0], ["Sn", "4a", 0, 0.3101, 0.4665], ["Se", "4a", 0, 0.3096, 0.8744], ["S", "8b", 0.1775, 0.1559, 0.3555]], "relaxed_in": "r²SCAN", "starting_structure": "a calculated one from the Alexandria database"}, "ground_state": {"method": "r²SCAN", "program": "dft", "energy_above_hull_meV_per_atom": 31, "magnetic_order": "none"}, "notes_on_the_results": {"notes": ["The conductivity would be 24% higher without four-phonon scattering, and 1% lower in the relaxation-time approximation.", "Our own correction for the longest sound waves, which phono3py's mesh samples poorly, gives 17% of the conductivity.", "The grains' walls are taken to scatter every phonon. The conductivity in grains includes 0.13 W/(m K) of tunnelling, which was calculated again with the walls' scattering added to the modes' widths. The values by axis within one grain include tunnelling.", "By the fitted force constants, the lowest optical mode at Γ is 47 cm⁻¹, moving the atoms mostly along a, with 41% of its kinetic energy on Cu, 28% on Sn, 19% on Se and 12% on S; and the lowest mode of the waves that double the cell, at q = (0, 0, 1/2), is 41 cm⁻¹, moving the atoms mostly along a, with 40% of its kinetic energy on Cu, 27% on Sn, 20% on Se and 14% on S. A mode can be low because its atoms are heavy, so these shares needn't show which atom is held most loosely.", "A separate calculation of its harmonic spectrum, by frozen waves, found no imaginary mode at its own wavevectors."]}, "run_times": {"this_property": ["Drawing of randomly displaced supercells: 1 s on 4 vCPUs (AMD EPYC).", "r²SCAN single point, 122 runs: from 20 s (36 atoms, 24 k-points) to 2.8 min (60 atoms, 50 k-points) on 16 vCPUs (AMD EPYC), summing to 93 min.", "phono3py and FourPhonon, phonon Boltzmann transport with three-phonon scattering and randomly sampled four-phonon processes, after a fit of force constants to given forces (12 atoms, 810 three-phonon q-points): 4.8 min on 16 vCPUs (AMD EPYC).", "Together these used 26 vCPU-hours."]}}